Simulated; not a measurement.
{"formula": "Zr2MnZn", "space_group": "P4/mmm", "property": "orbital make-up of the electronic states", "method": {"name": "r²SCAN, with Löwdin's projections of the states", "program": "our DFT code", "known_error": "In our tests on 61 crystals, our DFT code and VASP agreed within 0.05 eV on a centre and 1 point on a share nine times in ten, but another choice of orbitals often changes a share by 10 to 60% of itself, and typically moves a centre by 0.1 eV, or by 0.3 for an early metal's d and 0.7 for a metal's p."}, "notes": ["Our DFT code projects the states on free atoms' orbitals, made orthogonal by Löwdin's method, and our own script averages over energy, so counts and shares are approximate.", "A shell's centre is the mean energy of the middle 80% of its filled states, over all its element's atoms, and its marks are the means around their 10% and 90% points. Its count includes its share of the bonds, so a formally empty shell has one too.", "In our tests against measurement (in arXiv:1505.05245 and arXiv:2007.11150), r²SCAN put the d states of Zn and Cd 1.6 to 3.2 eV too high.", "Energies are from the Fermi level, and states are counted down to −12 eV, or −17 for Zr 4d and Zn 3d. A shell may have gaps between its marks, so its centre is a mean and needn't be a level. Weight in a distant band can pull a mark far out, and the centre too.", "Densities of states are of both spins, and are converged to about 5%, except beside narrow peaks and in dips. Those at the Fermi level are averaged over about 0.1 eV, so beside a steep edge they take in its tail.", "The rest of the states lies in shells that aren't named, such as most elements' outer s, or in no orbital, as between the atoms. Most metals' empty p shells aren't projected on, so their neighbours' counts and shares take in part of that weight.", "The remaining notes are on the crystal's structure and ground state.", "r²SCAN can give a metal moments that are too large, or that the real one lacks, and can choose the wrong order."], "caution": "The crystal's structure or ground state is in some doubt; see the notes after the results.", "values": {"filled_shells": {"Zr 4d": {"electrons_per_atom": 3.3, "centre_eV": -1.85, "lower_mark_eV": -4.2, "upper_mark_eV": -0.4}, "Mn 3d": {"electrons_per_atom": 5.6, "centre_eV": -2.62, "lower_mark_eV": -3.5, "upper_mark_eV": -0.7}, "Zn 3d": {"electrons_per_atom": 9.9, "centre_eV": -7.3, "lower_mark_eV": -7.4, "upper_mark_eV": -7.2}}, "states_at_the_fermi_level_per_eV_per_atom": 0.74, "mean_states_per_eV_per_atom_in_ranges_from_the_fermi_level": {"−1.5 to 0 eV": 0.82, "−0.3 to 0 eV": 0.83, "0 to 0.3 eV": 0.78, "0 to 1.5 eV": 0.91}, "shares_at_the_fermi_level_percent": {"Zr 4d": 62, "Mn 3d": 20, "Zn 3d": 1, "the rest": 17}, "states_at_the_fermi_level_per_eV_per_atom_of_its_element": {"Zr 4d": 0.92, "Mn 3d": 0.61, "Zn 3d": 0.016}}, "structure": {"cell": {"a": 3.273, "c": 6.95}, "sites": [["Zr", "2g", 0, 0, 0.2483], ["Mn", "1c", 0.5, 0.5, 0], ["Zn", "1d", 0.5, 0.5, 0.5]], "relaxed_in": "r²SCAN", "starting_structure": "a guess, made by putting other elements into a known structure and scaling its cell"}, "ground_state": {"method": "r²SCAN", "program": "our DFT code", "energy_above_hull_meV_per_atom": 72, "magnetic_order": "antiferromagnetic"}, "notes_on_the_results": {"notes": ["Within 1.5 eV of the Fermi level the density of states, per eV and atom and averaged over about 0.1 eV, is highest (1.21) at +1.40 eV. Within 1.5 eV of the Fermi level it is lowest (0.61) at −1.45 eV.", "The remaining notes are on the crystal's structure and ground state.", "Against the structure on which the magnetic orders were first compared, the lowest one's relaxation strains the crystal by up to 2.7%."]}, "run_times": {"this_property": ["Our DFT code, r²SCAN single point with density of states (8 atoms, 363 k-points, 2,000-point k-mesh for the density of states, spin-polarised): 17 s on 16 vCPUs (AMD EPYC)."]}}